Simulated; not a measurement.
{"formula": "CdSe", "space_group": "F-43m", "property": "pair of antisites", "of": {"defect": "Cd and Se on each other's sites", "charge": 0}, "method": {"name": "r²SCAN+rVV10 supercell, relaxed in a fixed cell", "program": "dft", "known_error": "It wasn't checked against measurement; in seven tests a larger cell changed it by up to 0.34 eV, and may change it by more where the two atoms aren't neighbours or leave their sites."}, "notes": ["Two nearby atoms of unlike elements, from among Cd and Se, were exchanged in a supercell of 64 atoms that repeats every 12.2 Å, and all atoms were relaxed in the fixed cell.", "This functional tends to spread electrons that may really be localised, with a distortion and a deep level, and no starting structure was made to localise one.", "Only the neutral defect was calculated, though in a crystal with a gap a charged one may cost less."], "caution": "Some of these results are doubtful; see the notes after them.", "values": {"energy_to_exchange_two_nearby_atoms_eV": 4.92}, "structure": {"cell": {"a": 6.102}, "sites": [["Cd", "4a", 0, 0, 0], ["Se", "4c", 0.25, 0.25, 0.25]], "relaxed_in": "r²SCAN+rVV10", "starting_structure": "a calculated one from the Materials Project"}, "ground_state": {"method": "r²SCAN+rVV10", "program": "dft", "energy_above_hull_meV_per_atom": 0, "magnetic_order": "none"}, "notes_on_the_results": {"notes": ["The pair is Cd–Se (2.64 Å), whose exchange takes 4.92 eV.", "The mean distance to the atoms that were nearest to each site goes from 2.64 to 2.70 Å with Se on Cd's site and from 2.64 to 2.79 Å with Cd on Se's site. Besides, 1 Se and 1 Cd move by 0.6 to 0.7 Å.", "The crystal's gap in r²SCAN+rVV10 is 1.02 eV, and the swap leaves 2.0 electrons in the conduction band or near it. Electrons or holes crowd the band of so small a cell, and an estimate of that, 0.85 eV, has been taken off the energy. Even so, the swap's energy can lie 0.5 eV from a lone one's.", "A learned potential (PET-OMat) gave DFT its first guess, and found no other low minimum by pushing the atoms around this pair, leaving aside any in which it goes back. The relaxation kept any symmetry that the pair has, which may be all that stops its atoms from going back.", "The remaining notes are on the crystal's structure and ground state.", "At its size, the gap in r²SCAN+rVV10 is typically 20 to 40% too narrow, by our tests, and can be under half the real one."]}, "run_times": {"this_property": ["The learned potential PET-OMat, relaxations of a supercell with an antisite pair (64 atoms, 1 defect position): 57 s on 16 vCPUs (AMD EPYC).", "r²SCAN+rVV10 relaxation in a fixed cell, 3 runs (64 atoms, 4 k-points): from 2.5 min (4 steps) to 5.9 min (spin-polarised, 6 steps) on 16 vCPUs (AMD EPYC), summing to 13 min.", "r²SCAN+rVV10 single point, 3 runs (64 atoms): from 76 s to 3.3 min (both of those: 4 k-points, spin-polarised) on 16 vCPUs, summing to 7.9 min.", "r²SCAN+rVV10 single point, 2 runs (2 atoms): 1 s (128 k-points) and 2 s (864 k-points) on 4 vCPUs (AMD EPYC).", "Together these used 5.9 vCPU-hours.", "Its runs, timed or not, include those on the perfect crystal."]}}